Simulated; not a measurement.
{"formula": "Pt2InGa", "space_group": "Pmmn", "property": "Bader charges", "method": {"name": "r²SCAN, with Bader's analysis of the density", "program": "our DFT code", "known_error": "In our tests on over 100 crystals, our DFT code's and VASP's mean charges of an element differed by 0.01 e in the median, and by about 0.3 e at most, in perchlorates, where our DFT code's match a calculation with all the electrons."}, "notes": ["A Bader charge is not an oxidation state: in a salt it's usually smaller, and in an alloy it also counts how the atoms share the space.", "Our own script averages the atoms' charges, and gives any maximum of the density on a bond between two like atoms of a non-metal or metalloid to those atoms.", "Electrons between the atoms, as in an electride, count as an atom's unless the density has a maximum there.", "The values leave out spin–orbit coupling."], "structure": {"origin_choice": 2, "cell": {"a": 3.954, "b": 5.567, "c": 6.676}, "sites": [["Pt", "4e", 0.25, 0.5007, 0.2183], ["In", "2a", 0.25, 0.25, 0.5775], ["Ga", "2b", 0.25, 0.75, 0.8972]], "relaxed_in": "r²SCAN", "starting_structure": "a calculated one from the Open Quantum Materials Database"}, "values": {"mean_charges_e": {"Pt": -0.85, "In": 0.89, "Ga": 0.81}, "mean_basin_volumes_Å3": {"Pt": 22.0, "In": 17.3, "Ga": 12.3}}, "ground_state": {"method": "r²SCAN", "program": "our DFT code", "energy_above_hull_meV_per_atom": 0, "magnetic_order": "none"}, "run_times": {"this_property": ["Our DFT code, r²SCAN single point with Bader charges (8 atoms, 600 k-points): 28 s on 4 vCPUs (AMD EPYC)."]}}